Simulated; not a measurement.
{"formula": "LiPd2Ge", "space_group": "Fm-3m", "property": "sound speeds, the Debye temperature, and rough estimates of the thermal conductivity", "method": {"name": "Christoffel's equation for sound, starting from the crystal as relaxed in BLYP", "program": "dft", "run_in": "BLYP", "by_quantity": ["Debye temperature, longitudinal speed of sound, transverse speed of sound: BLYP, from the elastic constants"], "in_general": "The elastic constants, from strained cells in the ground state's own method, give the speeds and the Debye temperature. Cahill's model gives the conductivity of a glass, and Slack's formula a rough one for the crystal, with no scattering calculated and the anharmonicity guessed from Poisson's ratio. In our test on 51 measured crystals, with r²SCAN's elastic constants, Slack's was typically off by a factor of 2.6, either way. The ground state's own program gives the stresses. Our own scripts fit the elastic constants to them, and apply the published formulas."}, "values": {"longitudinal_sound_speed_of_a_polycrystal_in_km/s": 3.9, "shear_sound_speed_of_a_polycrystal_in_km/s": 1.56, "Debye_mean_of_the_sound_speeds_in_km/s": 1.63, "highest_sound_speed_in_any_direction_in_km/s": 4.43, "lowest_sound_speed_in_any_direction_in_km/s": 0.74, "acoustic_impedance_of_a_polycrystal_in_MRayl": 31.7, "Debye_temperature_from_the_elastic_constants_in_K": 197, "least_lattice_thermal_conductivity_at_300_K_by_Cahill's_model_in_W/(m_K)": 0.61, "lattice_thermal_conductivity_at_300_K_by_Slack's_formula_in_W/(m_K)": null}, "structure": {"cell": {"a": 6.208}, "sites": [["Li", "4a", 0, 0, 0], ["Pd", "8c", 0.25, 0.25, 0.25], ["Ge", "4b", 0.5, 0.5, 0.5]], "relaxed_in": "BLYP", "starting_structure": "a calculated one from the Materials Project"}, "notes_on_the_results": {"notes": ["Sound, from the elastic constants by the DFT code's BLYP: in a polycrystal 3.90 km/s lengthwise and 1.56 in shear, from a bulk modulus of 97.3 GPa, a shear modulus of 19.7 GPa and a density of 8.12 g/cm³. Its acoustic impedance is 31.7 MRayl.", "The three waves' speeds in km/s are 3.57, 2.39 and 2.39 along a. Over all directions they range from 0.74 to 4.43.", "Debye temperature: 197 K, from a mean speed of 1.63 km/s, which is over the single crystal's directions and weights the slowest waves most.", "Cahill's model gives 0.61 W/(m K) at 300 K for the conductivity that its lattice would have as a glass, which is roughly the least that it could have.", "In BLYP it is a metal, whose electrons carry and scatter heat, so Slack's estimate is left out."]}, "run_times": {"this_calculation": ["BLYP relaxation in a fixed cell for the elastic constants, 2 runs (4 atoms, 17×17×17 k-mesh, 3 steps): 14 to 22 s each on 16 vCPUs (AMD EPYC)."]}}